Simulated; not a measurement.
{"formula": "Sc2HfCo", "space_group": "Pnma", "property": "orbital make-up of the electronic states", "method": {"name": "r²SCAN, with Löwdin's projections of the states", "program": "our DFT code", "known_error": "In our tests on 61 crystals, our DFT code and VASP agreed within 0.05 eV on a centre and 1 point on a share nine times in ten, but another choice of orbitals often changes a share by 10 to 60% of itself, and typically moves a centre by 0.1 eV, or by 0.3 for an early metal's d and 0.7 for a metal's p."}, "notes": ["Our DFT code projects the states on free atoms' orbitals, made orthogonal by Löwdin's method, and our own script averages over energy, so counts and shares are approximate.", "A shell's centre is the mean energy of the middle 80% of its filled states, over all its element's atoms, and its marks are the means around their 10% and 90% points. Its count includes its share of the bonds, so a formally empty shell has one too.", "Energies are from the Fermi level, and states are counted down to −12 eV, or −17 for Sc 3d and Hf 5d. A shell may have gaps between its marks, so its centre is a mean and needn't be a level. Weight in a distant band can pull a mark far out, and the centre too.", "Densities of states are of both spins, and are converged to about 5%, except beside narrow peaks and in dips. Those at the Fermi level are averaged over about 0.1 eV, so beside a steep edge they take in its tail.", "The rest of the states lies in shells that aren't named, such as most elements' outer s, or in no orbital, as between the atoms. Most metals' empty p shells aren't projected on, so their neighbours' counts and shares take in part of that weight.", "The d shell of Sc is wide enough to take in part of the neighbours' states, so its weight in the filled states and at the Fermi level can be too high.", "These states are calculated without spin–orbit coupling, which would split Hf 5d.", "The remaining notes are on the crystal's structure and ground state.", "r²SCAN puts the magnetic metals Cr, Fe and Co too low in energy beside many of their compounds, so one that has been made can seem unstable, most of all where that element is among its competing phases."], "structure": {"cell": {"a": 6.259, "b": 8.786, "c": 5.778}, "sites": [["Sc", "8d", 0.1808, 0.0631, 0.1817], ["Hf", "4c", 0.0392, 0.25, 0.6268], ["Co", "4c", 0.3973, 0.25, 0.4682]], "relaxed_in": "r²SCAN", "starting_structure": "a calculated one from the Alexandria database"}, "values": {"filled_shells": {"Sc 3d": {"electrons_per_atom": 1.8, "centre_eV": -1.48, "lower_mark_eV": -3.0, "upper_mark_eV": -0.3}, "Hf 5d": {"electrons_per_atom": 3.2, "centre_eV": -1.72, "lower_mark_eV": -3.0, "upper_mark_eV": -0.3}, "Co 3d": {"electrons_per_atom": 8.0, "centre_eV": -1.91, "lower_mark_eV": -2.6, "upper_mark_eV": -1.1}}, "states_at_the_fermi_level_per_eV_per_atom": 0.97, "mean_states_per_eV_per_atom_in_ranges_from_the_fermi_level": {"−1.5 to 0 eV": 0.9, "−0.3 to 0 eV": 0.92, "0 to 0.3 eV": 1.04, "0 to 1.5 eV": 1.18}, "shares_at_the_fermi_level_percent": {"Sc 3d": 39, "Hf 5d": 28, "Co 3d": 14, "the rest": 19}, "states_at_the_fermi_level_per_eV_per_atom_of_its_element": {"Sc 3d": 0.76, "Hf 5d": 1.07, "Co 3d": 0.55}}, "ground_state": {"method": "r²SCAN", "program": "our DFT code", "energy_above_hull_meV_per_atom": 94, "magnetic_order": "none"}, "notes_on_the_results": {"notes": ["Within 1.5 eV of the Fermi level the density of states, per eV and atom and averaged over about 0.1 eV, is highest (1.81) at +1.35 eV. Within 1.5 eV of the Fermi level it is lowest (0.70) at −1.20 eV."]}, "run_times": {"this_property": ["Our DFT code, r²SCAN single point with density of states (16 atoms, 144 k-points, 1,056-point k-mesh for the density of states): 2.5 min on 16 vCPUs (Intel Xeon)."]}}